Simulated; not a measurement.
{"formula": "Tm5Re2O12", "space_group": "C2/m", "property": "infrared spectrum", "method": {"name": "PBEsol+U (U = 2.5 eV on Re), from the harmonic vibrations at Γ and the Born charges", "program": "our DFT code", "known_error": "In our tests of r²SCAN on 200 measured infrared and Raman lines of 41 crystals, half of the frequencies were within 1.6% and nine in ten within 7%, soft ones worst, but no intensity was compared with a measurement; none of those tests used our PAW files with 4f in the core or was on a magnet or was in PBEsol+U."}, "notes": ["By symmetry, the optical modes are 26A + 28B, seen in both Raman and infrared spectra.", "Only a few kinds of bond are examined in naming a mode's motion, so it may also stretch others.", "The lines are at their harmonic, transverse frequencies. Stability away from Γ wasn't calculated. Intensities are areas, averaged over directions and for a mole of the formula as it's written. A relative one has the largest as 100. Brackets give the direction of the field that is absorbed. Only the main shares of the kinetic energy are given.", "The remaining notes are on the crystal's structure and ground state.", "Tm is calculated as trivalent, with its 4f electrons held in the core, so their moment and levels are left out. Its PAW file is pslibrary's, regenerated with an added f projector that was set by agreement with VASP.", "Tm's empty 4f level may really lie below the conduction band, and narrow the gap.", "The ground state's band edges weren't searched for again with spin–orbit coupling, so its gap with that may be too wide. The ground state's two gaps alone don't show whether spin–orbit coupling has inverted the bands.", "The ground state's values with spin–orbit coupling are our DFT code's without it, plus the changes that VASP finds in r²SCAN, since our DFT code can't add it with our PAW files that hold 4f electrons in the core.", "r²SCAN can choose the wrong magnetic order, or give one to a crystal that really has none."], "caution": "Some of these results are doubtful; see the notes after them.", "values": {"infrared_active_lines": 54, "strongest_line_cm-1": 334, "its_intensity_km_per_mol": 2558, "total_intensity_km_per_mol": 15668, "highest_polar_longitudinal_frequency_cm-1": 849, "lines": [{"frequency_cm-1": 76, "symmetry": "A (∥ b)", "relative_intensity": 3, "raman_active": true, "kinetic_energy": "Re 45%, Tm 44%"}, {"frequency_cm-1": 78, "symmetry": "B (⊥ b)", "relative_intensity": 0, "raman_active": true, "kinetic_energy": "Tm 63%, Re 32%"}, {"frequency_cm-1": 97, "symmetry": "B (⊥ b)", "relative_intensity": 3, "raman_active": true, "kinetic_energy": "Tm 71%, Re 21%"}, {"frequency_cm-1": 102, "symmetry": "A (∥ b)", "relative_intensity": 0, "raman_active": true, "kinetic_energy": "Tm 96%"}, {"frequency_cm-1": 103, "symmetry": "B (⊥ b)", "relative_intensity": 0, "raman_active": true, "kinetic_energy": "Tm 86%"}, {"frequency_cm-1": 115, "symmetry": "A (∥ b)", "relative_intensity": 0, "raman_active": true, "kinetic_energy": "Tm 94%"}, {"frequency_cm-1": 126, "symmetry": "A (∥ b)", "relative_intensity": 0, "raman_active": true, "kinetic_energy": "Tm 97%"}, {"frequency_cm-1": 131, "symmetry": "B (⊥ b)", "relative_intensity": 3, "raman_active": true, "kinetic_energy": "Tm 92%"}, {"frequency_cm-1": 135, "symmetry": "A (∥ b)", "relative_intensity": 0, "raman_active": true, "kinetic_energy": "Tm 91%"}, {"frequency_cm-1": 148, "symmetry": "A (∥ b)", "relative_intensity": 0, "raman_active": true, "kinetic_energy": "Tm 95%"}, {"frequency_cm-1": 154, "symmetry": "B (⊥ b)", "relative_intensity": 4, "raman_active": true, "kinetic_energy": "Re 68%, Tm 28%"}, {"frequency_cm-1": 162, "symmetry": "B (⊥ b)", "relative_intensity": 1, "raman_active": true, "kinetic_energy": "Tm 54%, Re 42%"}, {"frequency_cm-1": 165, "symmetry": "A (∥ b)", "relative_intensity": 0, "raman_active": true, "kinetic_energy": "Tm 68%, O 32%"}, {"frequency_cm-1": 171, "symmetry": "B (⊥ b)", "relative_intensity": 1, "raman_active": true, "kinetic_energy": "Tm 66%, O 18%, Re 16%"}, {"frequency_cm-1": 187, "symmetry": "B (⊥ b)", "relative_intensity": 14, "raman_active": true, "kinetic_energy": "Tm 56%, O 24%, Re 20%"}, {"frequency_cm-1": 201, "symmetry": "A (∥ b)", "relative_intensity": 0, "raman_active": true, "kinetic_energy": "O 67%, Tm 31%"}, {"frequency_cm-1": 203, "symmetry": "B (⊥ b)", "relative_intensity": 21, "raman_active": true, "kinetic_energy": "Tm 71%, O 15%"}, {"frequency_cm-1": 209, "symmetry": "B (⊥ b)", "relative_intensity": 0, "raman_active": true, "kinetic_energy": "Re 42%, Tm 39%, O 19%"}, {"frequency_cm-1": 228, "symmetry": "B (⊥ b)", "relative_intensity": 19, "raman_active": true, "kinetic_energy": "O 62%, Tm 23%, Re 16%"}, {"frequency_cm-1": 263, "symmetry": "A (∥ b)", "relative_intensity": 0, "raman_active": true, "kinetic_energy": "Re 84%"}, {"frequency_cm-1": 269, "symmetry": "A (∥ b)", "relative_intensity": 0, "raman_active": true, "kinetic_energy": "O 91%"}, {"frequency_cm-1": 287, "symmetry": "B (⊥ b)", "relative_intensity": 5, "raman_active": true, "kinetic_energy": "O 86%"}, {"frequency_cm-1": 297, "symmetry": "A (∥ b)", "relative_intensity": 27, "raman_active": true, "kinetic_energy": "O 98%"}, {"frequency_cm-1": 299, "symmetry": "B (⊥ b)", "relative_intensity": 37, "raman_active": true, "kinetic_energy": "O 87%"}, {"frequency_cm-1": 316, "symmetry": "B (⊥ b)", "relative_intensity": 3, "raman_active": true, "kinetic_energy": "O 94%"}, {"frequency_cm-1": 334, "symmetry": "A (∥ b)", "relative_intensity": 100, "raman_active": true, "kinetic_energy": "O 92%"}, {"frequency_cm-1": 341, "symmetry": "B (⊥ b)", "relative_intensity": 46, "raman_active": true, "kinetic_energy": "O 86%"}, {"frequency_cm-1": 343, "symmetry": "A (∥ b)", "relative_intensity": 0, "raman_active": true, "kinetic_energy": "O 95%"}, {"frequency_cm-1": 347, "symmetry": "A (∥ b)", "relative_intensity": 1, "raman_active": true, "kinetic_energy": "O 98%"}, {"frequency_cm-1": 349, "symmetry": "B (⊥ b)", "relative_intensity": 0, "raman_active": true, "kinetic_energy": "O 97%"}, {"frequency_cm-1": 363, "symmetry": "A (∥ b)", "relative_intensity": 4, "raman_active": true, "kinetic_energy": "O 97%"}, {"frequency_cm-1": 387, "symmetry": "B (⊥ b)", "relative_intensity": 2, "raman_active": true, "kinetic_energy": "O 99%"}, {"frequency_cm-1": 393, "symmetry": "A (∥ b)", "relative_intensity": 0, "raman_active": true, "kinetic_energy": "O 97%"}, {"frequency_cm-1": 399, "symmetry": "A (∥ b)", "relative_intensity": 10, "raman_active": true, "kinetic_energy": "O 93%", "motion": "stretches Re–O"}, {"frequency_cm-1": 408, "symmetry": "B (⊥ b)", "relative_intensity": 2, "raman_active": true, "kinetic_energy": "O 98%"}, {"frequency_cm-1": 408, "symmetry": "B (⊥ b)", "relative_intensity": 55, "raman_active": true, "kinetic_energy": "O 95%"}, {"frequency_cm-1": 420, "symmetry": "B (⊥ b)", "relative_intensity": 7, "raman_active": true, "kinetic_energy": "O 99%"}, {"frequency_cm-1": 423, "symmetry": "B (⊥ b)", "relative_intensity": 45, "raman_active": true, "kinetic_energy": "O 96%"}, {"frequency_cm-1": 443, "symmetry": "A (∥ b)", "relative_intensity": 0, "raman_active": true, "kinetic_energy": "O 97%"}, {"frequency_cm-1": 468, "symmetry": "A (∥ b)", "relative_intensity": 0, "raman_active": true, "kinetic_energy": "O 98%"}, {"frequency_cm-1": 482, "symmetry": "B (⊥ b)", "relative_intensity": 0, "raman_active": true, "kinetic_energy": "O 96%", "motion": "stretches Re–O"}, {"frequency_cm-1": 497, "symmetry": "B (⊥ b)", "relative_intensity": 24, "raman_active": true, "kinetic_energy": "O 95%"}, {"frequency_cm-1": 500, "symmetry": "B (⊥ b)", "relative_intensity": 0, "raman_active": true, "kinetic_energy": "O 98%", "motion": "stretches Re–O"}, {"frequency_cm-1": 520, "symmetry": "A (∥ b)", "relative_intensity": 2, "raman_active": true, "kinetic_energy": "O 98%", "motion": "stretches Re–O"}, {"frequency_cm-1": 522, "symmetry": "A (∥ b)", "relative_intensity": 35, "raman_active": true, "kinetic_energy": "O 99%", "motion": "stretches Re–O"}, {"frequency_cm-1": 535, "symmetry": "A (∥ b)", "relative_intensity": 0, "raman_active": true, "kinetic_energy": "O 100%"}, {"frequency_cm-1": 536, "symmetry": "A (∥ b)", "relative_intensity": 0, "raman_active": true, "kinetic_energy": "O 100%"}, {"frequency_cm-1": 566, "symmetry": "B (⊥ b)", "relative_intensity": 8, "raman_active": true, "kinetic_energy": "O 98%"}, {"frequency_cm-1": 605, "symmetry": "B (⊥ b)", "relative_intensity": 16, "raman_active": true, "kinetic_energy": "O 95%", "motion": "stretches Re–O"}, {"frequency_cm-1": 616, "symmetry": "A (∥ b)", "relative_intensity": 9, "raman_active": true, "kinetic_energy": "O 99%", "motion": "stretches Re–O"}, {"frequency_cm-1": 645, "symmetry": "B (⊥ b)", "relative_intensity": 44, "raman_active": true, "kinetic_energy": "O 94%", "motion": "stretches Re–O"}, {"frequency_cm-1": 734, "symmetry": "A (∥ b)", "relative_intensity": 0, "raman_active": true, "kinetic_energy": "O 99%", "motion": "stretches Re–O"}, {"frequency_cm-1": 746, "symmetry": "B (⊥ b)", "relative_intensity": 52, "raman_active": true, "kinetic_energy": "O 93%", "motion": "stretches Re–O"}, {"frequency_cm-1": 849, "symmetry": "A (∥ b)", "relative_intensity": 0, "raman_active": true, "kinetic_energy": "O 99%", "motion": "stretches Re–O"}]}, "structure": {"cell": {"a": 12.175, "b": 5.561, "c": 7.378, "beta": 107.92}, "sites": [["Tm", "2a", 0, 0, 0], ["Tm", "4i", 0.3026, 0, 0.1405], ["Tm", "4i", 0.3144, 0, 0.6769], ["Re", "4h", 0, 0.2137, 0.5], ["O", "4i", 0.0023, 0, 0.292], ["O", "4i", 0.4992, 0, 0.3196], ["O", "8j", 0.1536, 0.2522, 0.0726], ["O", "8j", 0.1667, 0.2544, 0.5864]], "relaxed_in": "r²SCAN", "starting_structure": "a measured one from the Crystallography Open Database"}, "ground_state": {"method": "r²SCAN", "program": "our DFT code", "energy_above_hull_meV_per_atom": 0, "magnetic_order_without_4f_moments": "ferromagnetic", "kind_of_order_is_decided_in_this_method": false}, "notes_on_the_results": {"notes": ["In r²SCAN the gap is under 0.3 eV, so the crystal was relaxed again in PBEsol+U, with a U of 2.5 eV on Re. These results are for that crystal, and the structure that is given is the one from which it began. The new cell is 0.6% smaller, with the space group C2, and its gap on the k-mesh is 0.56 eV. Any axes, sites and symmetries in these results are that group's.", "The Born charges, as means over directions and each element's atoms, are 3.91 for Tm, 4.20 for Re and −2.33 for O. A line's dipole needn't follow from the mean Born charges, since their principal values run from 3.00 to 5.37 for Tm, from 1.98 to 5.86 for Re and from −3.87 to −0.85 for O.", "Spin–orbit coupling may invert the bands, and these values, which leave it out, could then be far off.", "The remaining notes are on the crystal's structure and ground state.", "The magnetic order is undecided, since the lowest states are too close to rank with confidence.", "In r²SCAN, a gap as narrow as this crystal's is often half the real one, or less."]}, "run_times": {"this_property": ["Our DFT code, PBEsol+U single point, 8 runs (19 atoms, spin-polarised): from 13 s to 35 s (both of those: 36 k-points) on 4 vCPUs (AMD EPYC), summing to 3.5 min.", "Our DFT code, PBEsol+U single point, 2 runs (19 atoms, spin-polarised): 48 s (200 k-points) and 77 s (240 k-points) on 16 vCPUs (AMD EPYC).", "Our DFT code, PBEsol+U search for the lowest filling of the orbitals, 3 runs (19 atoms, 15 k-points, spin-polarised, light settings): 14 s to 2.6 min each on 4 vCPUs (AMD EPYC), summing to 3.6 min.", "Our DFT code, PBEsol+U relaxation, 2 runs (19 atoms, 100 k-points, spin-polarised): 37 s (2 steps) and 2.9 min (10 steps) on 16 vCPUs (AMD EPYC).", "Our DFT code, PBEsol+U single point with band energies, 2 runs (19 atoms, 200 k-points, spin-polarised): 41 s (bands at 21 k-points) and 66 s (bands at 156 k-points) on 16 vCPUs (AMD EPYC).", "Our DFT code, PBEsol+U DFPT Γ-point phonons, permittivity and Born charges with their ground state (19 atoms, 200 k-points, 480-point k-mesh for the field's response in a reduced basis, spin-polarised): 52 min on 32 vCPUs (AMD EPYC).", "Together these used 30 vCPU-hours."]}}